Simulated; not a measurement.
{"formula": "KClO4", "space_group": "Pnma", "property": "the electronic and static permittivities, Born charges and optical vibrations at Γ", "method": {"name": "the dielectric response, starting from the crystal as relaxed in BLYP", "program": "our DFT code", "run_in": "BLYP", "as_run": ["Our DFT code calculated the response to a field and the vibrations at Γ by perturbation theory in BLYP, for the relaxed crystal."], "by_quantity": ["birefringence: BLYP, of the electrons alone, at long wavelengths; in size", "refractive index: BLYP, of the electrons alone, at long wavelengths"], "in_general": "Perturbation theory gives the electronic permittivity and, except in most magnets, the Born charges. Where it can't take the ground state's functional, another stands in. Harmonic vibrations give the ions' part. Against measurements, r²SCAN's electronic permittivity was typically 5% off (HSE06's 2%), at worst 31% high or 66% low, and the top frequency 3%. Across 120 crystals, r²SCAN's static permittivity was typically 4% off below 20, and 21% above. Our DFT code gives the electrons' response and force constants. A repeat uses VASP. Our own scripts take slopes where runs give only forces or Berry phases, impose symmetry and sum rules, find the modes, and apply Gonze and Lee's formulas."}, "notes": ["Our DFT code calculated the response to a field and the vibrations at Γ by perturbation theory in BLYP, for the relaxed crystal."], "caution": "Some of these results are doubtful; see the notes after them.", "structure": {"cell": {"a": 9.186, "b": 5.934, "c": 7.54}, "sites": [["K", "4c", 0.1825, 0.25, 0.1606], ["Cl", "4c", 0.0655, 0.25, 0.6881], ["O", "4c", 0.183, 0.25, 0.5547], ["O", "4c", 0.4224, 0.25, 0.8981], ["O", "8d", 0.0798, 0.0467, 0.8019]], "relaxed_in": "BLYP", "starting_structure": "a measured one from the Crystallography Open Database"}, "values": {"electronic_permittivity": 2.13, "static_permittivity": null, "refractive_index": 1.459, "birefringence": 0.005, "lowest_optical_vibration_at_Γ_in_cm⁻¹": 29, "highest_vibration_at_Γ_without_the_longitudinal_shift_in_cm⁻¹": 1084, "highest_vibration_at_Γ_with_the_longitudinal_shift_in_cm⁻¹": 1091}, "notes_on_the_results": {"notes": ["Electronic permittivity ε∞, with the ions held: 2.12 along a, 2.14 along b and 2.13 along c, with a mean of 2.13. Well below the gap and above the vibrations, the mean gives a refractive index of 1.459, and the birefringence is 0.005.", "Born charges in e, as means over directions: K +1.25, Cl +3.04, O1 −1.05 (principal values −1.74, −0.72 and −0.70), O2 −1.03 (principal values −1.79, −0.67 and −0.63), O3 −1.10 (principal values −1.85, −0.75 and −0.71).", "The static permittivity is too unsure to count as a result. It rests on a polar vibration so soft, at 36 cm⁻¹, that a small error in the forces would change it by more than a fifth. As calculated, the static permittivity would be 6.70 along a, 13.3 along b and 6.96 along c, with a mean of 9.00. The polar vibrations' mean frequency, weighted by what each adds and taken over inverse squares, is only roughly 50 cm⁻¹.", "Optical vibrations at Γ, without the longitudinal shift, run from 29 to 1084 cm⁻¹, and number 69. The lowest one's kinetic energy is 61% O and 39% K, and the highest one's 54% O and 46% Cl. With the field that a long polar wave brings, the highest frequency in any direction is 1091 cm⁻¹."], "on_the_method": {"caveats": ["The static permittivity is too unsure to count as a result. It rests on a polar vibration so soft, at 36 cm⁻¹, that a small error in the forces would change it by more than a fifth."]}}, "run_times": {"this_calculation": ["Our DFT code, BLYP DFPT Γ-point phonons, permittivity and Born charges with their ground state (24 atoms, 24 k-points, further k-points of its own for the field's response): 43 s on 16 vCPUs (AMD EPYC)."]}}